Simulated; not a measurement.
{"formula": "LiGeSe2", "space_group": "P-1", "property": "point defect", "of": {"defect": "Li vacancy", "site": ["Li", "1f", 0.5, 0, 0.5]}, "method": {"name": "r²SCAN supercell at one k-point, searched from several starting structures in PBEsol, corrected for its size, and set against HSE06's band edges", "program": "VASP 6.6.1, with our DFT code for the band edges and the permittivity, and pydefect 0.10.1 for the correction"}, "notes": ["The remaining notes are on the crystal's structure and ground state.", "The gap in r²SCAN is typically 20 to 30% too narrow, by our tests."], "caution": "Some of these results are doubtful; see the notes after them.", "values": {"stable_charges": null, "transition_levels": null, "formation_energy_with_fermi_level_at_valence_band_top_eV": null, "formation_energy_with_fermi_level_in_mid_gap_eV": null}, "structure": {"cell": {"a": 6.873, "b": 8.739, "c": 10.722, "alpha": 74.21, "beta": 76.09, "gamma": 68.93}, "sites": [["Li", "1a", 0, 0, 0], ["Li", "1f", 0.5, 0, 0.5], ["Li", "2i", 0.0093, 0.3525, 0.6913], ["Li", "2i", 0.4697, 0.3136, 0.176], ["Ge", "2i", 0.0405, 0.0275, 0.2948], ["Ge", "2i", 0.0521, 0.742, 0.5962], ["Ge", "2i", 0.0674, 0.616, 0.947], ["Se", "2i", 0.231, 0.3289, 0.4197], ["Se", "2i", 0.2391, 0.1417, 0.0957], ["Se", "2i", 0.2438, 0.0181, 0.7482], ["Se", "2i", 0.2605, 0.6643, 0.0712], ["Se", "2i", 0.2735, 0.5305, 0.7441], ["Se", "2i", 0.2945, 0.7849, 0.3965]], "relaxed_in": "r²SCAN", "starting_structure": "a measured one from the Crystallography Open Database"}, "ground_state": {"method": "r²SCAN", "program": "our DFT code", "energy_above_hull_meV_per_atom": 0, "magnetic_order": "none"}, "notes_on_the_results": {"notes": ["Charges from +3 to −1 were calculated, in a supercell of 72 atoms whose images lie 11.8 Å apart. There, at one mean-value k-point, away from Γ, VASP relaxed 17 defect structures with PBEsol, and then, with r²SCAN, the best at each charge that the defect held. A relaxation stops, often at its first step in the second functional, once it is predicted to gain under 4 meV more in the first or 8 meV in the second, and that gain is counted. One that runs out of steps may have up to 50 meV left. The size correction (after Kumagai and Oba) uses a static permittivity of 11 to 22 by axis. Of three sites it is on the one that is lowest at a charge of +1, by 0.03 and 0.06 eV in PBEsol. Its other charges were started only there, and on another site its levels may differ. Of the four sites that Li has, only three were calculated.", "The band edges are HSE06's, by our DFT code, 2.1 eV apart. Aligned by the mean electrostatic potential, HSE06's valence-band top lies 0.30 eV below r²SCAN's, and its conduction-band bottom 0.20 eV above r²SCAN's, whose gap is 1.56 eV with the supercell's settings. Unless it is said below, a deep level stays put while those edges move, so its depth changes by that edge's shift.", "The defect's levels aren't settled, since at a charge of +3 the whole cell rearranged. Started from the same rearrangement, the perfect supercell gains nothing that matters in PBEsol, so the rearrangement is the defect's own, and reaches too far for this cell.", "The study goes on without counting those runs of the defect, so none of the numbers below is settled. As the Fermi level rises through the gap, the defect's charge goes from +3 to +1, then 0, then −1. (+3/+1) lies 0.26 eV above the valence-band top and 1.80 eV below the conduction-band bottom. It takes more than one electron at once, and there the charge +2 lies at most 0.26 eV higher (which is what a free hole adds to the charge of +1), so the size of any negative U isn't known. (+1/0) lies 0.52 eV above the valence-band top and 1.54 eV below the conduction-band bottom. (0/−1) lies 0.68 eV above the valence-band top and 1.38 eV below the conduction-band bottom: its hole traps itself on a pair of Se that were 3.91 Å apart. That comes from the closed shell's own orbital, counted from the band edge, which avoids the self-interaction that spreads such a carrier. This level moves with that edge, so HSE06's shift is no part of its depth.", "At a charge of +1, its 6 nearest Se (at first 2.83 to 3.25 Å away) move by up to 0.2 Å outwards and 0.5 Å inwards, and two Se have formed a bond of 2.39 Å. At a charge of +3, its 6 nearest Se (at first 2.83 to 3.25 Å away) move by up to 0.2 Å outwards and 0.5 Å inwards, and 4 atoms have between them formed 2 Se–Se bonds of 2.39 Å. At a charge of −1, its 6 nearest Se (at first 2.83 to 3.25 Å away) move about 0.15 Å outwards. At a charge of 0 the defect has the trapped hole. It is shared by two Se, which close from 3.91 to 3.21 Å and hold 43% and 37% of its orbital.", "Formation energy, not settled: 0.59 eV with the Fermi level in mid-gap (−0.10 eV at the valence-band top and −0.44 eV at the conduction-band bottom), under the conditions of growth that favour the defect most, with a chemical potential, counted from the element at 0 K, of −2.01 eV for Li, in equilibrium with solid GeSe₂ from the Materials Project. Under the conditions that favour it least, it costs 0.03 eV more. Where the energy is below zero, the defect would form until it had moved the Fermi level.", "At a charge of 0 the defect can capture an electron from the conduction-band bottom, which frees 1.38 eV. Its luminescence isn't settled, since its levels aren't, so these numbers are only for information. The atoms then move, by 6.0 amu^½ Å in mass-weighted distance, and give 0.87 eV to phonons, so the emission peaks at 0.51 eV. Of that relaxation, 0.17 eV is the correction for the cell's size, mostly for the ions' polarisation beyond it. The motion and its forces are only those within the cell. By the forces that set off that motion, the phonons' mean energy is 24 meV, and so the Huang–Rhys factor is 36. That makes the band 0.34 eV wide at half its height in the cold, and 0.52 eV at 300 K. The two states' parabolas cross 0.07 eV up, which is the classical barrier to capture without light. Any error in HSE06's gap passes into these energies.", "At a charge of +3 at least one starting structure didn't settle, or rearranged the whole cell, and is left out. That near the valence-band top, and at so high a charge, (+3/+1) may not lie in the gap at all, given the error of the correction for the cell's size.", "These further numbers aren't settled. Another state at a charge of +3 isn't counted, since the whole cell rearranged. If it is counted, then by r²SCAN's own states, at +3, +2, +1, 0 and −1, without the trapped one, (+3/+1) lies 0.34 eV above the valence-band top."], "on_the_method": {"known_error": "This sort of defect wasn't checked systematically, but donors' levels deeper than 0.1 eV were 0.4 eV from measured ones on average, and anion vacancies' 0.6 eV; formation energies were 0.5 eV off for Schottky and Frenkel pairs, nearly all in halides, and a like calculation of neutral oxygen vacancies was 0.8 eV off."}}, "run_times": {"this_property": ["Our DFT code, r²SCAN single point (24 atoms, 18 k-points): 18 s on 4 vCPUs (AMD EPYC).", "Our DFT code, HSE06 single point with band energies (24 atoms, 18 k-points, bands at 4 k-points): 3.5 min on 32 vCPUs (AMD EPYC).", "Our DFT code, r²SCAN single point with band energies (24 atoms, 48 k-points, bands at 4 k-points): 17 s on 16 vCPUs (AMD EPYC).", "Our DFT code, r²SCAN DFPT Γ-point phonons, permittivity and Born charges with their ground state (24 atoms, 30 k-points, further k-points of its own for the field's response): 5.2 min on 16 vCPUs (AMD EPYC).", "Our DFT code, r²SCAN DFPT Γ-point phonons with their ground state (24 atoms, 120 k-points): 8.8 min on 16 vCPUs (AMD EPYC).", "pydefect, finite-size charge corrections, 31 runs: 2 to 5 s each on 4 vCPUs (AMD EPYC), summing to 97 s.", "Its runs, timed or not, include those on the perfect crystal, and any on an element, but not those behind its hull of competing phases."]}}